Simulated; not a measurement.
{"formula": "SrNi2BiSb", "space_group": "P2_1/m", "property": "Bader charges", "method": {"name": "r²SCAN, with Bader's analysis of the density", "program": "our DFT code", "known_error": "In our tests on over 100 crystals, our DFT code's and VASP's mean charges of an element differed by 0.01 e in the median, and by about 0.3 e at most, in perchlorates, where our DFT code's match a calculation with all the electrons."}, "notes": ["Sites are numbered by element in the order of the structure's list, and are given only where an element's atoms differ by 0.05 e or more.", "A Bader charge is not an oxidation state: in a salt it's usually smaller, and in an alloy it also counts how the atoms share the space.", "Our own script averages the atoms' charges, and gives any maximum of the density on a bond between two like atoms of a non-metal or metalloid to those atoms.", "Electrons between the atoms, as in an electride, count as an atom's unless the density has a maximum there.", "The values leave out spin–orbit coupling."], "structure": {"cell": {"a": 4.597, "b": 4.568, "c": 10.307, "beta": 90.74}, "sites": [["Sr", "2e", 0.2476, 0.25, 0.2332], ["Ni", "2e", 0.2517, 0.25, 0.6355], ["Ni", "2e", 0.7776, 0.25, 0.0001], ["Bi", "2e", 0.7497, 0.25, 0.5005], ["Sb", "2e", 0.2644, 0.25, 0.8807]], "relaxed_in": "r²SCAN", "starting_structure": "a calculated one, made by putting other elements into a structure from the Materials Project or the Crystallography Open Database and relaxing it with the learned potential PET-OMat"}, "values": {"mean_charges_e": {"Sr": 1.39, "Ni": -0.34, "Bi": -0.21, "Sb": -0.51}, "charges_of_unlike_sites_e": {"Ni1": -0.4, "Ni2": -0.28}, "mean_basin_volumes_Å3": {"Sr": 18.9, "Ni": 16.9, "Bi": 27.6, "Sb": 28.0}}, "ground_state": {"method": "r²SCAN", "program": "our DFT code", "energy_above_hull_meV_per_atom": 60, "magnetic_order": "none"}, "run_times": {"this_property": ["Our DFT code, r²SCAN single point with Bader charges (10 atoms, 432 k-points): 19 s on 16 vCPUs (AMD EPYC)."]}}